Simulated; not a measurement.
{"formula": "NaYRuH6", "space_group": "F-43m", "property": "point defect", "of": {"defect": "Y vacancy"}, "method": {"name": "HSE06 supercell at one k-point, with the atoms held where r²SCAN left them after a search in PBEsol, and corrected for its size", "program": "VASP 6.6.1, with our DFT code for the band gap and the permittivities, and pydefect 0.10.1 for the correction"}, "notes": ["The remaining notes are on the crystal's structure and ground state.", "The gap in r²SCAN is typically 20 to 30% too narrow, by our tests."], "caution": "Some of these results are doubtful; see the notes after them.", "structure": {"cell": {"a": 6.994}, "sites": [["Na", "4a", 0, 0, 0], ["Y", "4b", 0.5, 0.5, 0.5], ["Ru", "4c", 0.25, 0.25, 0.25], ["H", "24g", 0.0075, 0.25, 0.25]], "relaxed_in": "r²SCAN", "starting_structure": "a calculated one, made by putting other elements into a structure from the Materials Project or the Crystallography Open Database and relaxing it with the learned potential PET-OMat"}, "values": {"host_band_gap_eV": 3.95, "stable_charges": [3, 2, 1, -1, -3], "further_charges_may_be_stable": true, "transition_levels": [{"charges": "+3/+2", "above_valence_band_eV": 0.18, "below_conduction_band_eV": 3.77}, {"charges": "+2/+1", "above_valence_band_eV": 1.02, "below_conduction_band_eV": 2.92}, {"charges": "+1/-1", "above_valence_band_eV": 1.5, "below_conduction_band_eV": 2.44}, {"charges": "-1/-3", "above_valence_band_eV": 2.58, "below_conduction_band_eV": 1.37}]}, "ground_state": {"method": "r²SCAN", "program": "our DFT code", "energy_above_hull_meV_per_atom": 0, "magnetic_order": "none"}, "notes_on_the_results": {"notes": ["Charges from +3 to −3 were calculated, in a supercell of 72 atoms whose images lie 9.9 Å apart. There, at one mean-value k-point, away from Γ, VASP relaxed 41 defect structures with PBEsol, and then, with r²SCAN, the best at each charge that the defect held. A relaxation stops, often at its first step in the second functional, once it is predicted to gain under 4 meV more in the first or 8 meV in the second, and that gain is counted. One that runs out of steps may have up to 50 meV left. The size correction (after Kumagai and Oba) uses a static permittivity of 11.8.", "VASP then ran HSE06 on seven of the defect's structures and on the perfect cell, with the atoms held. Those are the states that were stable in r²SCAN or might become so, and the hybrid hasn't tested any other charge. The valence-band top is the perfect cell's highest level, moved by r²SCAN's step from its k-point to the true top, and the gap of 3.9 eV is HSE06's by our DFT code.", "As the Fermi level rises through the gap, the defect's charge goes from +3 to +2, then +1, then −1, then −3. (+3/+2) lies 0.18 eV above the valence-band top and 3.77 eV below the conduction-band bottom. (+2/+1) lies 1.02 eV above the valence-band top and 2.92 eV below the conduction-band bottom. (+1/−1) lies 1.50 eV above the valence-band top and 2.44 eV below the conduction-band bottom. It takes more than one electron at once (negative U), and there the charge 0 lies 0.10 eV higher. (−1/−3) lies 2.58 eV above the valence-band top and 1.37 eV below the conduction-band bottom. It takes more than one electron at once (negative U), and there the charge −2 lies 0.51 eV higher.", "Counting from the valence-band top, the study from r²SCAN's energies, in the same gap, has (+3/+2) at 0.37 eV; (+2/+1) at 1.02 eV; (+1/0) at 1.43 eV; (0/−1) at 1.61 eV; (−1/−3) at 2.59 eV.", "At a charge of −3, its 12 nearest H (at first 2.47 Å away) move about 0.15 Å outwards. At a charge of −1, one H atom nearby moves 2.8 Å, into the empty site, and then has 1 H at 1.22 Å. At a charge of +1, one H atom nearby moves 2.7 Å, into the empty site, and then has 2 H at 1.56 to 1.62 Å and 1 Ru at 1.59 Å, while one other H atom moves 2.3 Å. At a charge of +2, with one unpaired electron and 92% of the atoms' spin on one Ru, one H atom nearby moves 2.9 Å, into the empty site, and then has 1 Ru at 1.57 Å and 3 H at 1.60 to 1.67 Å, while one other H atom moves 2.4 Å. At a charge of +3, one H atom nearby moves 2.4 Å, into the empty site, and then has 1 H at 1.14 Å.", "At a charge of 0, HSE06 leaves a force of 0.9 eV/Å, net of any in the perfect cell, on an atom of a localised state that misses being stable by 0.10 eV, so that state might gain up to some tenths of an eV by relaxing.", "At a charge of +3 at least one starting structure didn't settle, or rearranged the whole cell, and is left out. At a charge of −1 or above, the vacancy's holes can bond the anions around it in many ways. So further starting structures brought those anions together, or moved one towards the empty site. The most promising new structures, if any, were also relaxed in r²SCAN, and count where it finds them clearly lower. A still lower one isn't ruled out. That near the valence-band top, and at so high a charge, (+3/+2) may not lie in the gap at all, given the error of the correction for the cell's size.", "At a charge of +1 and +2 it has in effect become H on Y's site beside a vacancy of H. No barrier to that change was calculated, so a plain vacancy may persist, with other levels. Only the nearest neighbours are listed, so longer bonds may be left out.", "The study in r²SCAN has these doubts, which the hybrid hasn't tested. With the Fermi level at the valence-band top, Ru on Y's site and a distant vacancy of Ru together cost 1.1 eV less, so there this vacancy may turn into such a pair.", "In the study in r²SCAN, the last hole at a charge of +3 is bound hardly more deeply, if at all, than one that traps itself in the perfect crystal, which gains 0.61 eV with its self-interaction avoided. So it may belong or pass to the host, and that charge may not be stable. In such a compound of Ru, HSE06's gap may be too wide as well as too narrow, and the levels' depths err with it."], "on_the_method": {"known_error": "This sort of defect wasn't checked systematically, but donors' levels deeper than 0.1 eV were 0.3 eV from measured ones on average, and anion vacancies' 0.5 eV."}}, "run_times": {"this_property": ["Our DFT code, r²SCAN single point (9 atoms, 5×5×5 k-mesh): 5 s on 4 vCPUs (Intel Xeon).", "Our DFT code, HSE06 single point with band energies (9 atoms, 5×5×5 k-mesh, bands at 3 k-points): 11 s on 16 vCPUs (Intel Xeon).", "Our DFT code, r²SCAN single point with band energies (9 atoms, 6×6×6 k-mesh, bands at 4 k-points): 8 s on 4 vCPUs (Intel Xeon).", "Our DFT code, r²SCAN DFPT Γ-point phonons, permittivity and Born charges with their ground state (9 atoms, 6×6×6 k-mesh, further k-points of its own for the field's response): 20 s on 16 vCPUs (Intel Xeon).", "pydefect, finite-size charge corrections, 53 runs: 1 to 4 s each on 4 vCPUs, summing to 2.3 min.", "Its runs, timed or not, include those on the perfect crystal, and the semilocal search for the defect's structures."]}}